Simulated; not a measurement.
{"formula": "Sc3Sn", "space_group": "Pm-3m", "property": "Mössbauer parameters", "of": {"nucleus": "119Sn"}, "method": {"name": "r²SCAN", "program": "dft", "known_error": "In our tests its isomer shifts missed 27 measured ones by 0.12 mm/s on average, and its splittings were typically a quarter off, and too large for tin(II)."}, "notes": ["The parameters are for atoms at rest. Velocities are for the γ ray of 23.87 keV.", "The hyperfine field rests on the calculated magnetic order, leaves out its orbital and dipolar parts, and isn't given as a value. At Sb in Pd₂MnSb it was 15% too large (Phys. Rev. C 13, OSTI 7362589).", "The isomer shift is against CaSnO₃ or SnO₂, from the density at the nucleus by a straight line that is fitted to the measured shifts of 27 sites. How well it ranks similar crystals hasn't been tested.", "The values leave out spin–orbit coupling.", "The remaining notes are on the crystal's structure and ground state.", "r²SCAN can give a metal moments that are too large, or that the real one lacks, and can choose the wrong order."], "caution": "The crystal's structure or ground state is in some doubt; see the notes after the results.", "values": {"sites": {"Sn": {"isomer_shift_mm_per_s": 1.57, "quadrupole_splitting_mm_per_s": 0, "contact_hyperfine_field_T": null}}}, "structure": {"cell": {"a": 4.516}, "sites": [["Sc", "3c", 0, 0.5, 0.5], ["Sn", "1a", 0, 0, 0]], "relaxed_in": "r²SCAN", "starting_structure": "a calculated one from the Materials Project"}, "ground_state": {"method": "r²SCAN", "program": "dft", "energy_above_hull_meV_per_atom": 7, "magnetic_order": "ferromagnetic"}, "notes_on_the_results": {"notes": ["At Sn the calculation gives a contact hyperfine field of −26.9 T, counted as positive along the crystal's net spin moment.", "By Löwdin's projections, Sn's valence shell holds 1.42 s and 3.59 p electrons. These counts move charge from anions to cations, so they compare only between sites with like neighbours, and to about 0.03 electron. In a few test crystals an s electron was worth about +3.6 mm/s of shift, and a p electron −0.4.", "The remaining notes are on the crystal's structure and ground state.", "The crystal lies 7 meV per atom above another structure of this formula, one from the Materials Project in space group P6_3/mmc."]}, "run_times": {"this_property": ["r²SCAN single point with electric field gradients (4 atoms, 11,664 k-points, spin-polarised): 35 s on 16 vCPUs (AMD EPYC).", "r²SCAN single point with electric field gradients (4 atoms, 4,394 k-points, spin-polarised): 48 s on 4 vCPUs (AMD EPYC).", "r²SCAN single point (4 atoms, 2,916 k-points, spin-polarised): 28 s on 4 vCPUs (AMD EPYC).", "Together these used 14 vCPU-minutes."]}}